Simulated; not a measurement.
{"defect": "Al in place of Si", "place": "5.0 Å from the electrode's outer plane at interface 1, in the amorphous SiO₂", "stack": "amorphous SiO₂ between Ru(0001) electrodes with 1.1 more O per nm²", "series": ["Al in place of the oxide's cation, in a stack of amorphous SiO₂ between Ru(0001) electrodes with 1.1 more O per nm², by its depth"], "model": "The clean cell has 185 atoms and an area of 95 Å², with sides of 9.8 and 9.8 Å. It repeats the electrode and the oxide with no vacuum, so it's a shorted capacitor with two interfaces, whose outer planes of metal are 21.1 Å apart. The electrode is 5 atomic planes of hcp Ru(0001). It has r²SCAN's lattice. The oxide has 1 O atom beyond its formula for each interface. The learned potential PET-MAD melted the oxide and cooled it over 19 ps to its bulk's density, with springs that kept the electrode whole, the silica fully bonded and the layers from mixing. r²SCAN took the lowest of 2 such stacks, tried 14 local disturbances on it (none of the last round lowered it by over 0.06 eV), and relaxed its atoms and period. A later switch of two bonds lowered it by 0.7 eV, and is included. It is one model, and a real interface has many structures. A barrier comes from a straight line through the oxide's inner potentials, extended towards the metal, though in a glass they can bend. ", "method": "Plane-wave PAW DFT, with waves that fade out about a cutoff of 510 eV and end at 561, a shifted 2×2×1 k-mesh and 0.2 eV of Gaussian smearing, extrapolated to none. The meta-GGA r²SCAN and the screened hybrid HSE06 each relaxed all the atoms, and the meta-GGA LAK is a single point on r²SCAN's structures. Each functional's last run had a search for lower electronic states, and a free spin unless a note says otherwise. A hybrid gives the oxide the widest gap of these, and is the least suited to the metal. The learned potential PET-MAD relaxed 28 starts at this site. r²SCAN relaxed 3 of the resulting forms, and then the lowest with its ions moved as for a higher and a lower charge. HSE06 began from r²SCAN's lowest, from any near rival of another charge, and with those moves if a level lay near the Fermi level. Before r²SCAN's lowest form was chosen, another learned potential relaxed 64 distortions of the best so far, which gave no new form to try. The lattice is the clean stack's. Every formation energy includes r²SCAN's step to a 4×4×1 mesh, which is +0.07 eV. The oxide's band edges are its bulk's in the same functional, lined up by the potential at its inner atoms. A glass's lie in the tails of its bands. The cell is neutral, so any charge on the defect comes from the electrodes, whose Fermi level sets it. Every value is for this cell's 10.5 × 10¹³ defects per cm², with no correction to a lone defect. Inside the oxide that density favours smaller charges, lowers a positive defect's levels and raises a negative one's. No value has vibrations or temperature.", "known_errors": "Against 10 measured barriers for electrons, in stacks with stoichiometric interfaces, HSE06 was 1.34 eV off on average (42% of their size), mostly too low. That failed our check, as it did no better between like cases than predicting no change. Against 8 measured barriers for electrons, in stacks with oxidised interfaces, HSE06 was 0.80 eV off on average (25% of their size), mostly too low. That failed our check, as it did no better between like cases than predicting no change. A defect's shift of the barrier had the measured sign in 9 of 9 cases in HSE06, as a median over sites, though 7 of those medians were under 0.1 eV. No formation energy or size of a shift was checked. Where this model's barriers differ from a real gate's, a defect inside the oxide can take another charge there, and its energy differs by about its charge times that. In r²SCAN, doubling the cell's area (at one k-point) lowered the formation energies of charged defects inside the oxide by 0.07 to 0.21 eV in HfO₂ (four cases, averaging 3.5% of their mean size) and by 0.4 to 0.5 eV in SiO₂ (three, 23%). It moved two in amorphous Al₂O₃ by −0.1 and +0.7 eV, the second of which had rebuilt the small cell's glass, and two at an interface by up to 0.06 eV. A harder search, from other random starts, agreed within 0.02 eV in 22 of 23 sampled cases, and lowered one O vacancy in a glass by 1.4 eV (23%). Both used only PET-MAD. Further starts from another learned potential lowered 5 of 50 cases by over 0.1 eV, by a median of 0.4 eV (19%) and up to 4.8, and the method says whether this case had those. No search annealed, so a lower form can still be missed, above all in a glass.", "notes": ["In r²SCAN O142 and O76 have moved in a chain, so in effect one O has left its site, 6.2 Å from the electrode's outer plane at interface 1, in the amorphous SiO₂, for a place 4.7 Å away and 2.3 Å from the electrode's outer plane at interface 1. So the values are of the defect together with that rearrangement.", "In HSE06 and r²SCAN the bonding also changed over 5 Å from the defect (Ru73–O165, Ru74–O181 and Ru74–O165), which is particular to this model, and the bands' shifts include that dipole. Atoms there moved by up to 1.0 Å, so in another cell the energy could differ by half an eV or more.", "With a free spin HSE06 makes a false magnet of this electrode (0.32 μB on its average atom), so its values here have no spin."], "conventions": "A formation energy exchanges atoms with fcc Al and Si. A solid element has its r²SCAN structure and no spin, and a hybrid's energy for a metal is a doubtful zero. Edges and peaks count from the Fermi level, and the near atoms' places from the defect, with z rising through the oxide from interface 1 to 2. The barrier runs from the Fermi level to the oxide's conduction edge, and HSE06's is for its own relaxed stack. The bands' shift fades towards a far electrode because the two are shorted. A peak is one in the density of Kohn–Sham states on the oxide's atoms near the defect, between −5 and +2.8 eV, and isn't a charge transition level. An orbital of both spins that lay wholly on those atoms would count as two states. The defect's charge state counts from the clean site, and is inferred from the count of electrons, the spin and the electrode's gain of Bader electrons, where those agree. Other charge states are given if they were found within 0.7 eV in r²SCAN, or 0.35 in HSE06. The electrode's gain is a tenth to four fifths of the charge, since the oxide's polarisation offsets part of it, and its outer layer can take part.", "the_site_in_the_clean_stack_in_r²SCAN": [{"atom": "Si157", "bonds_angstrom": ["O 1.59", "O 1.62", "O 1.66", "O 1.67"], "bader_charge": 3.33}], "formation_energy_eV": {"HSE06": -0.26, "LAK": -0.9, "r²SCAN": -0.45}, "inferred_charge_state": {"HSE06": "not clear", "LAK": "not clear", "r²SCAN": "not clear"}, "electron_barrier_of_the_clean_interface_eV": {"HSE06": 3.32, "LAK": 2.76, "r²SCAN": 3.07}, "agreement_of_the_functionals": {"formation_energy": "the same sign in all, with a spread of 0.64 eV, or 119% of its mean size"}, "relaxed_structure": {"HSE06": {"bonds_angstrom": {"Al186": {"O167": 1.68, "O142": 1.69, "O174": 1.7}}, "new_bonds_between_host_atoms_angstrom": {"Ru61–O76": 2.06, "Ru73–O165": 2.25, "Ru74–O181": 2.2}, "broken_bonds_angstrom": {"Ru74–O165": 2.87}, "largest_move_of_a_host_atom_angstrom": {"within 5 Å": 3.16, "beyond": 1.02}, "near_atoms_angstrom": {"Al186": [0.0, 0.0, 0.0], "O167": [-0.85, -1.31, -0.62], "O142": [1.04, 0.9, -0.98], "O174": [-0.17, 0.49, 1.62], "Si101": [-0.12, 2.03, 2.09], "Si85": [2.62, 1.15, -1.24], "Si122": [-1.44, -2.8, -0.51], "O78": [-1.28, 2.75, 1.16], "O179": [1.31, 2.64, 1.79], "O113": [3.31, -0.32, -0.96], "O172": [2.16, -2.7, -0.46], "O164": [0.79, -3.16, 1.83], "O86": [-2.39, -2.86, 0.8], "O120": [3.16, 2.17, -0.04], "O88": [-0.19, -3.86, -0.43], "Si115": [1.23, -3.75, 0.37], "Si104": [3.52, -1.8, -0.37]}}, "r²SCAN": {"bonds_angstrom": {"Al186": {"O167": 1.68, "O142": 1.69, "O174": 1.71}}, "new_bonds_between_host_atoms_angstrom": {"Ru61–O76": 2.04, "Ru74–O181": 2.26}, "broken_bonds_angstrom": {"Ru74–O165": 2.78}, "largest_move_of_a_host_atom_angstrom": {"within 5 Å": 3.16, "beyond": 1.03}}}, "electrons": {"HSE06": {"oxide_edges_nearest_the_defect_in_the_clean_stack_eV": {"valence": -4.16, "conduction": 3.31}, "those_edges_as_the_layer_of_defects_shifts_them_eV": {"valence": -3.87, "conduction": 3.61}, "peaks_that_it_adds_in_that_gap": "none found", "bader_electrons_gained_by_the_electrode": -0.67, "bader_charges": {"Al186": 2.57, "O167": -1.68, "O142": -1.69, "O174": -1.67}, "their_changes_from_the_clean_stack": {"O167": -0.01, "O142": -0.03, "O174": -0.01}, "shift_of_the_oxide's_bands_eV_by_distance_from_that_interface": {"6 Å": 0.3, "9 Å": 0.26, "12 Å": 0.21, "15 Å": 0.18, "17 Å": 0.14}}, "LAK": {"oxide_edges_nearest_the_defect_in_the_clean_stack_eV": {"valence": -3.47, "conduction": 2.75}, "those_edges_as_the_layer_of_defects_shifts_them_eV": {"valence": -3.21, "conduction": 3.01}, "peaks_that_it_adds_in_that_gap": "none found", "bader_electrons_gained_by_the_electrode": -0.67, "bader_charges": {"Al186": 2.58, "O167": -1.7, "O142": -1.71, "O174": -1.69}, "their_changes_from_the_clean_stack": {"O167": 0.0, "O142": -0.02, "O174": 0.0}, "spin_on_the_near_atoms_muB": 0.0, "shift_of_the_oxide's_bands_eV_by_distance_from_that_interface": {"6 Å": 0.26, "9 Å": 0.23, "12 Å": 0.19, "15 Å": 0.17, "17 Å": 0.14}}, "r²SCAN": {"oxide_edges_nearest_the_defect_in_the_clean_stack_eV": {"valence": -3.31, "conduction": 3.05}, "those_edges_as_the_layer_of_defects_shifts_them_eV": {"valence": -3.06, "conduction": 3.3}, "peaks_that_it_adds_in_that_gap": "none found", "bader_electrons_gained_by_the_electrode": -0.64, "bader_charges": {"Al186": 2.58, "O167": -1.69, "O142": -1.69, "O174": -1.68}, "their_changes_from_the_clean_stack": {"O167": -0.01, "O142": -0.02, "O174": -0.01}, "spin_on_the_near_atoms_muB": 0.0, "shift_of_the_oxide's_bands_eV_by_distance_from_that_interface": {"6 Å": 0.25, "9 Å": 0.22, "12 Å": 0.19, "15 Å": 0.16, "17 Å": 0.14}}}, "run_times": ["search of the defect's forms with the learned potential PET-MAD (185 atoms): 372 s on 16 vCPUs (AMD EPYC).", "relaxation with r²SCAN, 6 runs (185 atoms): 163 to 893 s each on 16 vCPUs (AMD EPYC, AMD EPYC 9755, Intel Xeon, Intel Xeon 6975P-C).", "single point with r²SCAN, 4 runs (185 atoms): 195 to 1,152 s each on 16 vCPUs (AMD EPYC, Intel Xeon 6975P-C).", "relaxations with a learned potential, and not DFT (185 atoms): 11 s on one shared H100.", "relaxation with r²SCAN (185 atoms): 16 s on one H100.", "single point with HSE06, 2 runs (185 atoms): 45 to 1,002 s each on one H200.", "single point with HSE06, 2 runs (185 atoms): 45 to 47 s each on one H100.", "relaxation with HSE06, 3 runs (185 atoms): 22 to 31 s each on one H100.", "single point with LAK, 2 runs (185 atoms): 747 to 926 s each on 16 vCPUs (AMD EPYC, Intel Xeon)."]}